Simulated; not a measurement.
{"formula": "NaInTeSe", "space_group": "Cc", "property": "spin–orbit splittings at the band edges", "method": {"name": "r²SCAN with spin–orbit coupling", "program": "dft", "known_error": "In our tests on 11 semiconductors with no atom heavier than tellurium, r²SCAN's split-off energies were typically 5% under the measured ones (in Carrier and Wei, arXiv:cond-mat/0403409), while its gaps are usually too narrow, and its spin splittings have had only one test against measurement (Sakano et al., arXiv:1205.3005)."}, "notes": ["The bands, and so the gap, were made self-consistent with spin–orbit coupling, with no atom moved.", "Coordinates of k are in the reciprocal axes of the conventional cell.", "The remaining notes are on the crystal's structure and ground state.", "The gap in r²SCAN+rVV10 is typically 20 to 30% too narrow, by our tests.", "With spin–orbit coupling a gap in r²SCAN+rVV10 is usually too narrow, so it needn't be nearer the real one than the gap without."], "caution": "Some of these results are doubtful; see the notes after them.", "structure": {"cell": {"a": 9.474, "b": 10.797, "c": 6.605, "beta": 131.98}, "sites": [["Na", "4a", 0, 0.1358, 0], ["In", "4a", -0.0093, 0.3844, 0.4117], ["Te", "4a", 0.1052, 0.1445, 0.6258], ["Se", "4a", 0.0889, 0.3975, 0.1284]], "relaxed_in": "r²SCAN+rVV10", "starting_structure": "a calculated one from the Open Quantum Materials Database"}, "values": {"r²SCAN_gap_without_the_coupling_eV": 1.82, "r²SCAN_gap_with_the_coupling_eV": 1.71, "valence_top_at": "near k = (0, 0.08, 0)", "conduction_bottom_at": "near k = (0.01, 0.01, −0.01)", "valence_spin_splitting_meV": 35, "valence_spin_splitting_coefficient_α_eV_Å": 0.39, "conduction_spin_splitting_meV": 6, "conduction_spin_splitting_coefficient_α_eV_Å": 0.3}, "ground_state": {"method": "r²SCAN+rVV10", "program": "dft", "energy_above_hull_meV_per_atom": 32, "magnetic_order": "none"}, "notes_on_the_results": {"notes": ["Without the coupling, the valence edge at Γ has three levels within 568 meV. With it, the second pair of levels there lies 355 meV lower than the first, and the third 898 meV lower. The closest fit to one threefold level has a split-off energy of 605 meV. That doesn't count as a value, since levels so far apart may be unrelated, and fit by chance.", "Without the coupling, the conduction edge isn't a threefold level that lies clear of the other bands, so it gets no split-off energy.", "Spins at the valence edge: the band's two branches lie 35 meV apart. The edge lies 0.049 Å⁻¹ from Γ, where time reversal makes them meet, and 6.5 meV higher than the band there. Near Γ they part by 2αk, with a linear coefficient α of 0.39 eV Å along [0 1 0], 0.26 roughly along [1 0 2], and next to nothing at right angles to both. The spins mix Rashba's pattern with Dresselhaus's. Their component along any one axis makes up at most 61% of their squared length, with each direction of k weighted by its splitting squared. Rashba's pattern makes up 50% of the spins' squared length, with the same weights.", "Spins at the conduction edge: the band's two branches lie 6.1 meV apart. The edge lies 0.012 Å⁻¹ from Γ, where time reversal makes them meet, and under 1 meV lower than the band there. Near Γ they part by 2αk, with a linear coefficient α of 0.30 eV Å roughly along [0 0 1], 0.16 along [0 1 0], and next to nothing at right angles to both. The spins circle round the point at right angles to k, in Rashba's pattern. Their component along any one axis makes up at most 78% of their squared length, with each direction of k weighted by its splitting squared. Rashba's pattern makes up 90% of the spins' squared length, with the same weights.", "The remaining notes are on the crystal's structure and ground state.", "The crystal's relaxation moved far from the starting structure."]}, "run_times": {"this_property": ["r²SCAN single point, 2 runs (8 atoms): 11 s (48 k-points) and 35 s (160 k-points) on 4 vCPUs (Intel Xeon).", "r²SCAN single point with band energies, 2 runs (8 atoms, 48 k-points): 12 s (bands at 5 k-points) and 34 s (bands at 92 k-points) on 4 vCPUs (Intel Xeon).", "r²SCAN+SOC single point with band energies (8 atoms, 48 k-points, with a search for the band edges over many further k-points): 52 s on 16 vCPUs (Intel Xeon).", "Together these used 20 vCPU-minutes."]}}